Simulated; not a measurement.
{"formula": "Pt3IrO8", "space_group": "P6_3mc", "property": "band gap", "method": {"name": "HSE06, without phonons or spin–orbit coupling", "program": "The DFT code (and the DFT code for the ground state's spin–orbit coupling)", "known_error": "In our one test on a magnet of a 4d or 5d metal HSE06's gap was about 2 eV wider than the measured one, and in 44 magnetic insulators of 3d metals it missed by 0.7 eV on average."}, "notes": ["Spin–orbit coupling, which is left out, may change this gap.", "An atomic sphere holds only a third to three quarters of a 4d or 5d ion's spin.", "The remaining notes are on the crystal's structure and ground state.", "The magnetic orders were compared without spin–orbit coupling, which is strong on Ir, and can change which is lowest.", "r²SCAN can choose the wrong magnetic order, or give one to a crystal that really has none."], "caution": "Some of these results are doubtful; see the notes after them.", "structure": {"cell": {"a": 6.108, "c": 8.89}, "sites": [["Pt", "6c", 0.1674, 0.8326, 0], ["Ir", "2b", "1/3", "2/3", 0.2846], ["O", "2a", 0, 0, 0.1088], ["O", "2b", "1/3", "2/3", 0.8908], ["O", "6c", 0.163, 0.837, 0.3846], ["O", "6c", 0.477, 0.523, 0.1317]], "relaxed_in": "r²SCAN", "starting_structure": "a calculated one from the Alexandria database"}, "values": {"band_gap_eV": 1.49, "gap_type": "indirect, but nearly direct", "valence_top_at": "H", "conduction_bottom_at": "K", "least_direct_gap_eV": 1.51, "least_direct_gap_at": "H", "band_gap_with_spin_orbit_eV": null, "sizes_of_the_largest_moments_within_atomic_spheres_μB": {"Ir": 0.46}}, "ground_state": {"method": "r²SCAN", "program": "The DFT code, and the DFT code for spin–orbit coupling, in r²SCAN's locally collinear form", "energy_above_hull_meV_per_atom": 120, "band_gap_eV": 0.39, "band_gap_with_spin_orbit_eV": 0.31, "magnetic_order": "antiferromagnetic"}, "notes_on_the_results": {"notes": ["HSE06 can hold up moments and open a false gap in a compound of a 4d or 5d metal that is really a metal, as many ruthenates and molybdates are.", "HSE06 with spin–orbit coupling isn't set up here for magnets. The change that the coupling makes in r²SCAN would leave a gap of 1.40 eV, but what it does to this partly filled shell there needn't hold in HSE06.", "The remaining notes are on the crystal's structure and ground state.", "The two runs' gaps are 0.31 eV with the coupling and 0.40 eV without it. The gap with the coupling is given as it stands, so its difference from the ground state's own gap includes the change of PAW data.", "With spin–orbit coupling, Ir's spin density can point many ways within each atom, and r²SCAN has no unique form for that. The run with it takes the locally collinear form, which follows the spin's direction at each point. The gap and Ir's spin can depend strongly on that choice, and on the code. The projected form, which is the DFT code's default and takes only the spin along one axis, tends to give narrower gaps, and the multicollinear form wider ones. None is known to be the most accurate."]}, "run_times": {"this_property": ["HSE06 single point with band energies (24 atoms, 48 k-points, bands at 5 k-points, spin-polarised): 3.2 min on 16 vCPUs (AMD EPYC)."]}}